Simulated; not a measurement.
{"material": "Si₀.₄₀₆₂₅Ge₀.₅₉₃₇₅/Si₀.₆₅₆₂₅Ge₀.₃₄₃₇₅ on Si₀.₇₅Ge₀.₂₅(001)", "family": "junctions of silicon, germanium and tin", "design": {"substrate": "Si0.75Ge0.25", "face": "001", "first": "Si0.40625Ge0.59375", "second": "Si0.65625Ge0.34375"}, "junction": "Si₀.₄₀₆₂₅Ge₀.₅₉₃₇₅/Si₀.₆₅₆₂₅Ge₀.₃₄₃₇₅ on Si₀.₇₅Ge₀.₂₅(001)", "substrate": "Si0.75Ge0.25", "face": "001", "method": "VASP. Each layer is strained to the substrate's lattice and relaxed in r²SCAN+rVV10. Its band edges are HSE06's, plus the shift that spin–orbit coupling gives the valence edge in r²SCAN. A superlattice of the two, relaxed in r²SCAN, lines them up. An alloy's conduction edge is the centre of its lowest unfolded valley. Its valence edge comes from the centre of its cell's three top levels, split again by the standard three-band formula, with its parents' calculated splitting under this strain and the cell's own strength of spin–orbit coupling.", "check_against_measurements": {"summary": "Against 19 measured junctions on (001), the barrier for holes missed by 0.10 eV on average, which passed narrowly. Most were measured by only one laboratory each, 17 have pure silicon as one side, and only three differ in tin, by up to 10%. The four barriers for electrons all join silicon to alloys with at most 35% germanium, so those in germanium-rich or tin alloys are unchecked, as are junctions of germanium with its tin alloys, the (110) face and the gaps.", "properties": {"barrier for holes": {"bar": "met", "least_change_taken_as_resolved": "0.2 eV"}, "barrier for electrons": {"bar": "missed, with only four measured junctions against the six needed, though those were 0.05 eV off on average", "least_change_taken_as_resolved": "0.2 eV"}}}, "limits": "The atoms are at rest and the interfaces abrupt. Each layer is taken as coherent and uniform, whether or not it could be grown so. This method's gaps are mostly too small, by up to about 0.3 eV in cubic III–V compounds, 0.5 in cubic II–VI ones and 0.9 in ZnO, so it can close a narrow gap that is really open. Against the centre of the top levels in cells of 256 atoms, in r²SCAN without spin–orbit coupling, an alloy's valence edge was mostly within 0.04 eV, but up to 0.12 too low in alloys of very unlike anions, whose highest, partly localised level lay up to 0.18 above it. The small cell also mixes the valleys, so the conduction edge can lie 0.3 eV above the cell's lowest level, and is then uncertain by about 0.1.", "definition": "A barrier is the step in energy that a carrier meets in passing from the first layer into the second, as the mean of the superlattice's two interfaces. For electrons it is the second layer's conduction edge less the first's, and for holes the first layer's valence edge less the second's.", "barriers_eV": {"HSE06": {"electrons": -0.095, "holes": 0.237}, "HSE06 with spin–orbit coupling": {"electrons": -0.095, "holes": 0.257}}, "alignment_as_calculated": "of type II, with electrons in the second layer and holes in the first, whose edges lie 0.74 eV apart, though its smaller barrier is near enough to zero for the method's error to change the type", "first_layer": {"material": "Si0.40625Ge0.59375", "cell": "one special quasirandom structure of 32 atoms", "unstrained_a_by_Vegards_law_A": 5.561, "mean_strain_in_plane_percent": -1.35, "strain_along_growth_axis_percent": 0.76, "mean_tensile_stress_in_plane_GPa": -2.0, "mean_bond_lengths_A": {"Ge–Ge": 2.426, "Si–Ge": 2.383, "Si–Si": 2.352}, "band_gap_eV": {"HSE06": 0.901, "HSE06 with spin–orbit coupling": 0.834}, "HSE06_valleys_above_conduction_edge_eV": {"Δ": [0.0, 0.0, 0.17], "X": [0.14, 0.12, 0.26], "L": [0.42, 0.43, 0.44, 0.44], "Γ": [1.42]}, "splitting_of_top_two_valence_bands_from_its_parents_under_this_strain_eV": 0.084, "small_cells_own_highest_level_above_the_valence_edge_eV": 0.002, "structure_before_relaxing": {"cell_A": [[7.758, 0.0, 0.0], [0.0, 7.758, 0.0], [0.0, 0.0, 11.265]], "symbols": ["Si", "Si", "Ge", "Ge", "Ge", "Si", "Si", "Ge", "Ge", "Ge", "Ge", "Ge", "Ge", "Si", "Ge", "Ge", "Si", "Ge", "Si", "Ge", "Ge", "Si", "Ge", "Si", "Si", "Ge", "Ge", "Si", "Ge", "Ge", "Si", "Si"], "positions_A": [[0.0, 0.0, 0.704], [1.94, 0.0, 2.112], [1.94, 1.94, 3.52], [0.0, 1.94, 4.928], [0.0, 0.0, 6.336], [1.94, 0.0, 7.745], [1.94, 1.94, 9.153], [0.0, 1.94, 10.561], [0.0, 3.879, 0.704], [1.94, 3.879, 2.112], [1.94, 5.819, 3.52], [0.0, 5.819, 4.928], [0.0, 3.879, 6.336], [1.94, 3.879, 7.745], [1.94, 5.819, 9.153], [0.0, 5.819, 10.561], [3.879, 0.0, 0.704], [5.819, 0.0, 2.112], [5.819, 1.94, 3.52], [3.879, 1.94, 4.928], [3.879, 0.0, 6.336], [5.819, 0.0, 7.745], [5.819, 1.94, 9.153], [3.879, 1.94, 10.561], [3.879, 3.879, 0.704], [5.819, 3.879, 2.112], [5.819, 5.819, 3.52], [3.879, 5.819, 4.928], [3.879, 3.879, 6.336], [5.819, 3.879, 7.745], [5.819, 5.819, 9.153], [3.879, 5.819, 10.561]]}, "structure_after_relaxing": {"cell_A": [[7.758, 0.0, 0.0], [0.0, 7.758, 0.0], [0.0, 0.0, 11.207]], "symbols": ["Si", "Si", "Ge", "Ge", "Ge", "Si", "Si", "Ge", "Ge", "Ge", "Ge", "Ge", "Ge", "Si", "Ge", "Ge", "Si", "Ge", "Si", "Ge", "Ge", "Si", "Ge", "Si", "Si", "Ge", "Ge", "Si", "Ge", "Ge", "Si", "Si"], "positions_A": [[0.024, -0.0, 0.714], [1.951, -0.008, 2.047], [1.946, 1.906, 3.462], [-0.023, 1.931, 4.888], [-0.003, 0.004, 6.367], [1.956, 0.024, 7.731], [1.975, 1.935, 9.096], [0.035, 1.906, 10.494], [-0.005, 3.88, 0.689], [1.977, 3.888, 2.069], [1.974, 5.855, 3.486], [0.012, 5.826, 4.911], [0.027, 3.873, 6.337], [1.953, 3.854, 7.735], [1.97, 5.822, 9.1], [-0.022, 5.854, 10.499], [3.856, 0.003, 0.669], [5.809, 0.025, 2.069], [5.81, 1.934, 3.49], [3.901, 1.927, 4.892], [3.881, -0.022, 6.331], [5.802, -0.027, 7.737], [5.785, 1.907, 9.123], [3.848, 1.933, 10.517], [3.883, 3.877, 0.643], [5.78, 3.853, 2.091], [5.786, 5.823, 3.514], [3.868, 5.831, 4.915], [3.852, 3.9, 6.302], [5.807, 3.908, 7.743], [5.789, 5.852, 9.128], [3.898, 5.827, 10.521]]}}, "second_layer": {"material": "Si0.65625Ge0.34375", "cell": "one special quasirandom structure of 32 atoms", "unstrained_a_by_Vegards_law_A": 5.507, "mean_strain_in_plane_percent": -0.38, "strain_along_growth_axis_percent": 0.07, "mean_tensile_stress_in_plane_GPa": -0.4, "mean_bond_lengths_A": {"Ge–Ge": 2.431, "Si–Ge": 2.389, "Si–Si": 2.356}, "band_gap_eV": {"HSE06": 1.042, "HSE06 with spin–orbit coupling": 0.996}, "HSE06_valleys_above_conduction_edge_eV": {"Δ": [0.0, 0.0, 0.02], "X": [0.1, 0.11, 0.11], "L": [0.67, 0.65, 0.65, 0.67], "Γ": [1.98]}, "splitting_of_top_two_valence_bands_from_its_parents_under_this_strain_eV": 0.031, "small_cells_own_highest_level_above_the_valence_edge_eV": -0.001, "structure_before_relaxing": {"cell_A": [[7.758, 0.0, 0.0], [0.0, 7.758, 0.0], [0.0, 0.0, 11.054]], "symbols": ["Si", "Si", "Si", "Ge", "Si", "Si", "Si", "Si", "Ge", "Ge", "Ge", "Si", "Ge", "Si", "Si", "Si", "Si", "Ge", "Ge", "Si", "Si", "Si", "Si", "Ge", "Ge", "Si", "Ge", "Si", "Si", "Si", "Ge", "Si"], "positions_A": [[0.0, 0.0, 0.691], [1.94, 0.0, 2.073], [1.94, 1.94, 3.454], [0.0, 1.94, 4.836], [0.0, 0.0, 6.218], [1.94, 0.0, 7.599], [1.94, 1.94, 8.981], [0.0, 1.94, 10.363], [0.0, 3.879, 0.691], [1.94, 3.879, 2.073], [1.94, 5.819, 3.454], [0.0, 5.819, 4.836], [0.0, 3.879, 6.218], [1.94, 3.879, 7.599], [1.94, 5.819, 8.981], [0.0, 5.819, 10.363], [3.879, 0.0, 0.691], [5.819, 0.0, 2.073], [5.819, 1.94, 3.454], [3.879, 1.94, 4.836], [3.879, 0.0, 6.218], [5.819, 0.0, 7.599], [5.819, 1.94, 8.981], [3.879, 1.94, 10.363], [3.879, 3.879, 0.691], [5.819, 3.879, 2.073], [5.819, 5.819, 3.454], [3.879, 5.819, 4.836], [3.879, 3.879, 6.218], [5.819, 3.879, 7.599], [5.819, 5.819, 8.981], [3.879, 5.819, 10.363]]}, "structure_after_relaxing": {"cell_A": [[7.758, 0.0, 0.0], [0.0, 7.758, 0.0], [0.0, 0.0, 11.022]], "symbols": ["Si", "Si", "Si", "Ge", "Si", "Si", "Si", "Si", "Ge", "Ge", "Ge", "Si", "Ge", "Si", "Si", "Si", "Si", "Ge", "Ge", "Si", "Si", "Si", "Si", "Ge", "Ge", "Si", "Ge", "Si", "Si", "Si", "Ge", "Si"], "positions_A": [[0.033, 0.007, 0.656], [1.944, 0.021, 2.046], [1.969, 1.904, 3.448], [0.029, 1.909, 4.83], [0.003, -0.021, 6.23], [1.94, -0.007, 7.578], [1.919, 1.933, 8.924], [0.001, 1.915, 10.291], [-0.018, 3.873, 0.658], [1.939, 3.859, 2.097], [1.94, 5.859, 3.478], [0.0, 5.847, 4.858], [0.01, 3.901, 6.231], [1.963, 3.885, 7.609], [1.946, 5.826, 8.951], [0.028, 5.843, 10.318], [3.848, -0.02, 0.673], [5.816, -0.008, 2.016], [5.788, 1.953, 3.447], [3.85, 1.934, 4.851], [3.875, 0.006, 6.215], [5.818, 0.02, 7.552], [5.84, 1.925, 8.923], [3.879, 1.91, 10.296], [3.897, 3.902, 0.674], [5.82, 3.887, 2.068], [5.818, 5.805, 3.477], [3.879, 5.823, 4.879], [3.867, 3.872, 6.216], [5.794, 3.858, 7.583], [5.812, 5.833, 8.951], [3.851, 5.848, 10.323]]}}, "superlattice_before_relaxing": {"cell_A": [[7.758, 0.0, 0.0], [0.0, 7.758, 0.0], [0.0, 0.0, 33.343]], "symbols": ["Si", "Si", "Ge", "Ge", "Ge", "Si", "Si", "Ge", "Ge", "Ge", "Ge", "Ge", "Ge", "Si", "Ge", "Ge", "Si", "Ge", "Si", "Ge", "Ge", "Si", "Ge", "Si", "Si", "Ge", "Ge", "Si", "Ge", "Ge", "Si", "Si", "Si", "Si", "Ge", "Ge", "Ge", "Ge", "Ge", "Ge", "Si", "Ge", "Si", "Ge", "Si", "Ge", "Ge", "Si", "Si", "Si", "Si", "Ge", "Si", "Si", "Si", "Si", "Ge", "Ge", "Ge", "Si", "Ge", "Si", "Si", "Si", "Si", "Ge", "Ge", "Si", "Si", "Si", "Si", "Ge", "Ge", "Si", "Ge", "Si", "Si", "Si", "Ge", "Si", "Si", "Si", "Si", "Ge", "Ge", "Ge", "Ge", "Si", "Si", "Ge", "Ge", "Si", "Ge", "Si", "Ge", "Si"], "positions_A": [[0.024, 7.758, 0.714], [1.951, 7.751, 2.047], [1.946, 1.906, 3.462], [7.735, 1.931, 4.888], [7.755, 0.004, 6.367], [1.956, 0.024, 7.731], [1.975, 1.935, 9.096], [0.035, 1.906, 10.494], [7.754, 3.88, 0.689], [1.977, 3.888, 2.069], [1.974, 5.855, 3.486], [0.012, 5.826, 4.911], [0.027, 3.873, 6.337], [1.953, 3.854, 7.735], [1.97, 5.822, 9.1], [7.737, 5.854, 10.499], [3.856, 0.003, 0.669], [5.809, 0.025, 2.069], [5.81, 1.934, 3.49], [3.901, 1.927, 4.892], [3.881, 7.736, 6.331], [5.802, 7.732, 7.737], [5.785, 1.907, 9.123], [3.848, 1.933, 10.517], [3.883, 3.877, 0.643], [5.78, 3.853, 2.091], [5.786, 5.823, 3.514], [3.868, 5.831, 4.915], [3.852, 3.9, 6.302], [5.807, 3.908, 7.743], [5.789, 5.852, 9.128], [3.898, 5.827, 10.521], [0.024, 7.758, 11.921], [1.951, 7.751, 13.254], [1.946, 1.906, 14.669], [7.735, 1.931, 16.094], [7.754, 3.88, 11.896], [1.977, 3.888, 13.276], [1.974, 5.855, 14.693], [0.012, 5.826, 16.118], [3.856, 0.003, 11.876], [5.809, 0.025, 13.276], [5.81, 1.934, 14.697], [3.901, 1.927, 16.099], [3.883, 3.877, 11.85], [5.78, 3.853, 13.298], [5.786, 5.823, 14.721], [3.868, 5.831, 16.121], [0.033, 0.007, 17.467], [1.944, 0.021, 18.856], [1.969, 1.904, 20.259], [0.029, 1.909, 21.64], [0.003, 7.737, 23.041], [1.94, 7.751, 24.388], [1.919, 1.933, 25.734], [0.001, 1.915, 27.101], [7.741, 3.873, 17.468], [1.939, 3.859, 18.907], [1.94, 5.859, 20.289], [0.0, 5.847, 21.668], [0.01, 3.901, 23.042], [1.963, 3.885, 24.419], [1.946, 5.826, 25.762], [0.028, 5.843, 27.129], [3.848, 7.738, 17.483], [5.816, 7.75, 18.826], [5.788, 1.953, 20.257], [3.85, 1.934, 21.662], [3.875, 0.006, 23.025], [5.818, 0.02, 24.362], [5.84, 1.925, 25.734], [3.879, 1.91, 27.106], [3.897, 3.902, 17.485], [5.82, 3.887, 18.878], [5.818, 5.805, 20.288], [3.879, 5.823, 21.689], [3.867, 3.872, 23.026], [5.794, 3.858, 24.393], [5.812, 5.833, 25.762], [3.851, 5.848, 27.134], [0.033, 0.007, 28.489], [1.944, 0.021, 29.878], [1.969, 1.904, 31.281], [0.029, 1.909, 32.662], [7.741, 3.873, 28.49], [1.939, 3.859, 29.929], [1.94, 5.859, 31.311], [0.0, 5.847, 32.69], [3.848, 7.738, 28.505], [5.816, 7.75, 29.848], [5.788, 1.953, 31.279], [3.85, 1.934, 32.684], [3.897, 3.902, 28.507], [5.82, 3.887, 29.9], [5.818, 5.805, 31.309], [3.879, 5.823, 32.711]]}, "superlattice_after_relaxing": {"cell_A": [[7.758, 0.0, 0.0], [0.0, 7.758, 0.0], [0.0, 0.0, 33.343]], "symbols": ["Si", "Si", "Ge", "Ge", "Ge", "Si", "Si", "Ge", "Ge", "Ge", "Ge", "Ge", "Ge", "Si", "Ge", "Ge", "Si", "Ge", "Si", "Ge", "Ge", "Si", "Ge", "Si", "Si", "Ge", "Ge", "Si", "Ge", "Ge", "Si", "Si", "Si", "Si", "Ge", "Ge", "Ge", "Ge", "Ge", "Ge", "Si", "Ge", "Si", "Ge", "Si", "Ge", "Ge", "Si", "Si", "Si", "Si", "Ge", "Si", "Si", "Si", "Si", "Ge", "Ge", "Ge", "Si", "Ge", "Si", "Si", "Si", "Si", "Ge", "Ge", "Si", "Si", "Si", "Si", "Ge", "Ge", "Si", "Ge", "Si", "Si", "Si", "Ge", "Si", "Si", "Si", "Si", "Ge", "Ge", "Ge", "Ge", "Si", "Si", "Ge", "Ge", "Si", "Ge", "Si", "Ge", "Si"], "positions_A": [[0.014, 7.735, 0.721], [1.948, 7.751, 2.048], [1.942, 1.9, 3.469], [7.734, 1.93, 4.894], [7.754, 0.003, 6.371], [1.956, 0.025, 7.732], [1.976, 1.937, 9.094], [0.036, 1.908, 10.49], [7.762, 3.9, 0.688], [1.975, 3.884, 2.083], [1.976, 5.857, 3.49], [0.014, 5.826, 4.916], [0.028, 3.873, 6.341], [1.953, 3.853, 7.735], [1.971, 5.82, 9.097], [7.737, 5.853, 10.494], [3.864, 0.005, 0.687], [5.809, 0.019, 2.087], [5.815, 1.937, 3.491], [3.902, 1.926, 4.89], [3.883, 7.737, 6.333], [5.802, 7.731, 7.739], [5.785, 1.906, 9.122], [3.847, 1.935, 10.512], [3.873, 3.87, 0.655], [5.782, 3.855, 2.089], [5.784, 5.817, 3.525], [3.866, 5.83, 4.921], [3.851, 3.899, 6.303], [5.807, 3.908, 7.743], [5.788, 5.852, 9.126], [3.899, 5.826, 10.515], [0.029, 7.759, 11.91], [1.953, 7.75, 13.245], [1.95, 1.91, 14.653], [7.738, 1.909, 16.075], [7.751, 3.881, 11.894], [1.98, 3.892, 13.264], [1.975, 5.854, 14.684], [0.009, 5.852, 16.108], [3.852, 0.003, 11.862], [5.808, 0.028, 13.249], [5.808, 1.919, 14.685], [3.9, 1.905, 16.092], [3.887, 3.878, 11.845], [5.778, 3.853, 13.303], [5.786, 5.842, 14.705], [3.872, 5.856, 16.111], [0.026, 0.01, 17.515], [1.953, 0.022, 18.869], [1.976, 1.905, 20.27], [0.03, 1.91, 21.646], [0.003, 7.738, 23.045], [1.938, 7.752, 24.393], [1.918, 1.934, 25.734], [0.001, 1.916, 27.095], [7.738, 3.872, 17.508], [1.95, 3.86, 18.917], [1.946, 5.859, 20.301], [0.002, 5.846, 21.676], [0.012, 3.901, 23.047], [1.962, 3.885, 24.423], [1.944, 5.825, 25.761], [0.028, 5.842, 27.123], [3.855, 7.738, 17.49], [5.808, 7.751, 18.854], [5.781, 1.957, 20.276], [3.849, 1.935, 21.681], [3.874, 0.006, 23.037], [5.819, 0.021, 24.365], [5.84, 1.926, 25.732], [3.878, 1.911, 27.1], [3.901, 3.906, 17.48], [5.81, 3.889, 18.896], [5.813, 5.804, 20.307], [3.877, 5.823, 21.707], [3.866, 3.872, 23.039], [5.795, 3.859, 24.396], [5.812, 5.833, 25.76], [3.849, 5.846, 27.128], [0.034, 0.007, 28.475], [1.942, 0.02, 29.864], [1.966, 1.9, 31.268], [0.026, 1.899, 32.652], [7.74, 3.872, 28.482], [1.937, 3.858, 29.921], [1.937, 5.861, 31.299], [-0.003, 5.854, 32.68], [3.846, 7.737, 28.494], [5.817, 7.75, 29.828], [5.791, 1.946, 31.262], [3.853, 1.926, 32.661], [3.897, 3.902, 28.503], [5.822, 3.887, 29.894], [5.821, 5.813, 31.293], [3.881, 5.828, 32.688]]}, "run_times": ["r²SCAN+rVV10 relaxation of a strained layer in VASP, 2 runs (32 atoms): 1,042 to 1,539 s each on 16 vCPUs (AMD EPYC, Intel Xeon).", "r²SCAN and HSE06 levels of a strained layer in VASP, 2 runs (32 atoms): 1,163 to 1,822 s each on 16 vCPUs (AMD EPYC, Intel Xeon).", "r²SCAN levels of a strained layer, without and with spin–orbit coupling, in VASP, 2 runs (32 atoms): 410 to 753 s each on 16 vCPUs (AMD EPYC, Intel Xeon).", "r²SCAN relaxation of the superlattice in VASP (96 atoms): 799 s on 60 vCPUs (AMD EPYC)."]}